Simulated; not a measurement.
{"formula": "Ti5Ta", "space_group": "P-62m", "property": "relaxed structure and formation energy", "method": {"name": "r²SCAN", "program": "dft", "known_error": "On alloys and other crystals with few anions or none in our tests, it missed measured formation enthalpies by 0.05 eV per atom and volumes by 1.5% on average. Its competing phases and elements may have used any of our builds. Put on one zero, their energies agreed within 0.13 meV per atom in nine of ten, but about one magnetic run in fifty ended in another state."}, "notes": ["A learned potential took the relaxation's first steps, and DFT finished it. No distortion of lower symmetry was looked for, except any that an order of spins or orbitals brings, so the crystal may be unstable against one.", "The values with spin–orbit coupling rest on a further run, with no atom moved. All the others leave it out.", "The hull is built from a list of measured and predicted phases of these elements, in the same method. Most of those were relaxed by a learned potential and then loosely by DFT, which in a few left the potential's cell as it was.", "In our tests the cohesive energies of 22 transition metals missed by 0.4 eV per atom on average, and a compound carries its elements' errors in proportion.", "The states at the Fermi level are averaged over about 0.1 eV.", "A label such as Ti1 counts that element's sites, in the structure's order.", "The formation energy is relative to ω-Ti (lower in r²SCAN than its usual form) and bcc Ta.", "Our list of phases has no other structure of this formula, so none was compared."], "caution": "Some of these results are doubtful; see the notes after them.", "values": {"formation_energy_eV_per_atom": 0.071, "energy_above_hull_meV_per_atom": 73, "cohesive_energy_eV_per_atom": 5.16, "band_gap_eV": 0.0, "states_at_fermi_level_per_eV_per_atom": 1.36, "unenhanced_sommerfeld_coefficient_mJ_per_K2_per_mol_of_atoms": 3.2, "density_g_per_cm3": 6.65, "volume_Å3_per_atom": 17.49, "magnetic_order": "none", "formation_energy_with_spin_orbit_eV_per_atom": 0.068, "band_gap_with_spin_orbit_eV": 0.0, "states_at_fermi_level_with_spin_orbit_per_eV_per_atom": 1.34, "dimensions_of_bonding": 3, "is_polar": false, "nearest_neighbours_Å": {"Ti–Ta": 2.89, "Ti–Ti": 2.9}, "neighbours": {"Ti1": "9 Ti (6 at 2.90 and 3 at 2.93 Å) and 3 Ta at 2.93 Å [anticuboctahedron]", "Ti2": "2 Ta at 2.89 Å and 10 Ti (4 at 2.90, 2 at 2.91 and 4 at 2.94 Å) [anticuboctahedron]", "Ta": "12 Ti (6 at 2.89 and 6 at 2.93 Å) [anticuboctahedron]"}, "lowest_mixture_of_other_formulas": [{"formula": "Ti", "share_of_atoms": 0.833}, {"formula": "Ta", "space_group": "P-42_1m", "share_of_atoms": 0.167, "formation_energy_eV_per_atom": -0.01, "lies_below_the_elements_reference": true, "structure_is_from": "the Materials Project"}], "energy_above_that_mixture_meV_per_atom": 73}, "structure": {"cell": {"a": 5.075, "c": 4.703}, "sites": [["Ti", "2c", "1/3", "2/3", 0], ["Ti", "3g", 0.331, 0, 0.5], ["Ta", "1a", 0, 0, 0]], "relaxed_in": "r²SCAN", "before_relaxation": {"source": "a calculated one from the Open Quantum Materials Database", "space_group": "P-62m", "cell": {"a": 5.053, "c": 4.709}, "sites": [["Ti", "2c", "1/3", "2/3", 0], ["Ti", "3g", 0.3354, 0, 0.5], ["Ta", "1a", 0, 0, 0]]}}, "notes_on_the_results": {"notes": ["In a separate calculation of its elastic constants at 0 K, a strain lowered the structure's energy, so it came out mechanically unstable. These values are for it undistorted.", "The relaxed crystal is itself among the listed phases, one from OQMD.", "No lower state came from starting with parallel or opposed spins."]}, "run_times": {"relaxation_and_ground_state": ["The learned potential PET-MAD, first guess at the structure, which DFT may not use (6 atoms): 16 s on 4 vCPUs (Intel Xeon).", "r²SCAN single point, 18 runs: from 4 s (6 atoms, 392 k-points, light settings) to 1.7 min (12 atoms, 192 k-points, spin-polarised, light settings) on 4 vCPUs, summing to 8.3 min.", "r²SCAN relaxation (6 atoms, 8×8×8 k-mesh, 5 steps): 37 s on 4 vCPUs (Intel Xeon Platinum 8124M).", "r²SCAN single point with band energies (6 atoms, 576 k-points, bands at 188 k-points): 18 s on 4 vCPUs (Intel Xeon 6975P-C).", "r²SCAN single point with density of states (6 atoms, 6×6×6 k-mesh, 12×12×12 k-mesh for the density of states): 6 s on 4 vCPUs (Intel Xeon 6975P-C).", "r²SCAN+SOC single point with density of states (6 atoms, 6×6×6 k-mesh, 12×12×12 k-mesh for the density of states): 63 s on 4 vCPUs (Intel Xeon Platinum 8488C).", "Together these used 42 vCPU-minutes."]}}